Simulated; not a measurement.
{"formula": "SrAgF5", "space_group": "C2/c", "property": "magnetic ground state among collinear orders", "method": {"name": "r²SCAN", "program": "dft", "known_error": "On insulators without a U in our tests, it told rightly whether a magnet has a net moment or is an antiferromagnet in 124 of 135, missed measured ordered moments by 0.4 μB on average, and gave an order to 9 of 22 that really have none. Its competing phases and elements may have used any of our builds. Put on one zero, their energies agreed within 0.13 meV per atom in nine of ten, but about one magnetic run in fifty ended in another state."}, "notes": ["The moments are spins alone, and a site's is that within a sphere whose radius is about 0.4 of its atom's shortest bond.", "A label such as F2 counts that element's sites, in the structure's order."], "caution": "Some of these results are doubtful; see the notes after them.", "values": {"magnetic_order": "antiferromagnetic", "kind_of_order_is_decided_in_this_method": true, "net_moment_μB_per_formula_unit": 0.0, "site_moments_μB": {"Ag": [0.83, -0.83], "F2": [0.15, -0.15], "F3": [0.15, -0.15]}, "list_of_orders": [{"order": "the ground state's order (spins opposed in all of the Ag–Ag pairs at 4.13 Å, half at 5.90 Å and all at 6.83 Å)", "energy_meV_per_magnetic_atom": -21}, {"order": "spins opposed in all of the Ag–Ag pairs at 4.13 Å, half at 5.90 Å and none at 6.83 Å", "energy_meV_per_magnetic_atom": -13.8}, {"order": "spins opposed in half of the Ag–Ag pairs at 4.13 Å, half at 5.90 Å and all at 6.83 Å (0.5 μB on Ag)", "energy_meV_per_magnetic_atom": -9.4}, {"order": "spins opposed in none of the Ag–Ag pairs at 4.13 Å, half at 5.90 Å and all at 6.83 Å (0.6 μB on Ag)", "energy_meV_per_magnetic_atom": -8.9}, {"order": "parallel spins (0.5 μB on Ag)", "energy_meV_per_magnetic_atom": 0}]}, "structure": {"cell": {"a": 9.648, "b": 6.857, "c": 8.151, "beta": 115.01}, "sites": [["Ag", "4a", 0, 0, 0], ["Sr", "4e", 0, 0.4555, 0.25], ["F", "4e", 0, 0.0664, 0.25], ["F", "8f", 0.0107, 0.3012, 0.9775], ["F", "8f", 0.2305, 0.0226, 0.6176]], "relaxed_in": "r²SCAN", "starting_structure": "a calculated one from the Alexandria database"}, "ground_state": {"method": "r²SCAN", "program": "dft", "energy_above_hull_meV_per_atom": 72}, "notes_on_the_results": {"notes": ["By their coarse meshes of k-points, the list's energies can be several meV off.", "Spins are opposed in all of the Ag–Ag pairs at 4.08 Å. The spins form alternating (1 1 −2) layers, 3.5 Å apart. The pairs that F bridges at over 140° are Ag–F–Ag at 4.08 Å (155°), all opposed.", "This is the lowest state found from 11 collinear starts. The list's distances and energies, per Ag, are from rougher runs with fewer k-points, on the structure relaxed from parallel spins. With the two compared states relaxed and with the full k-points, this state lies 49 meV per Ag below parallel spins. The list leaves out further states, from −5.1 up. In the list, the states at −13.8, −9.4 and 0 are metals.", "This order ends lower than in the list, after a relaxation that strains the crystal by up to 1.3% and shifts atoms by up to 0.04 Å.", "Without a U, the gap in r²SCAN of a compound with moments on an open d shell can be several times too narrow."]}}